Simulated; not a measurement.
{"formula": "Ba2Sr8Ca", "space_group": "C2/m", "property": "Bader charges", "method": {"name": "r²SCAN, with Bader's analysis of the density", "program": "our DFT code", "known_error": "In our tests on over 100 crystals, our DFT code's and VASP's mean charges of an element differed by 0.01 e in the median, and by about 0.3 e at most, in perchlorates, where our DFT code's match a calculation with all the electrons."}, "notes": ["Sites are numbered by element in the order of the structure's list, and are given only where an element's atoms differ by 0.05 e or more.", "A Bader charge is not an oxidation state: in a salt it's usually smaller, and in an alloy it also counts how the atoms share the space.", "Our own script averages the atoms' charges, and gives any maximum of the density on a bond between two like atoms of a non-metal or metalloid to those atoms."], "caution": "Some of these results are doubtful; see the notes after them.", "values": {"mean_charges_e": null}, "structure": {"cell": {"a": 24.164, "b": 4.968, "c": 10.717, "beta": 104.9}, "sites": [["Ba", "4i", 0.2703, 0, 0.3573], ["Sr", "4i", 0.0878, 0, 0.4591], ["Sr", "4i", 0.18, 0, 0.9156], ["Sr", "4i", 0.3727, 0, 0.8237], ["Sr", "4i", 0.4549, 0, 0.2598], ["Ca", "2a", 0, 0, 0]], "relaxed_in": "r²SCAN", "starting_structure": "a calculated one from the Alexandria database"}, "ground_state": {"method": "r²SCAN", "program": "our DFT code", "energy_above_hull_meV_per_atom": 17, "magnetic_order": "antiferromagnetic"}, "notes_on_the_results": {"notes": ["A run for this analysis departs from the ground state's: a moment differs by 0.25 μB. So one of the two isn't converged, or they are in different states. For that reason its figures, which follow, don't count as the crystal's values.", "Bader charges, in e, as each element's mean: Ba +0.28, Sr +0.08 and Ca −1.16.", "Where an element's atoms differ, their charges by site are: Sr1 −0.05, Sr2 −0.05, Sr3 +0.18 and Sr4 +0.22.", "The atoms' regions have mean volumes, in Å³, of: Ba 55.3, Sr 54.5 and Ca 74.9.", "The remaining notes are on the crystal's structure and ground state.", "The crystal's relaxation moved far from the starting structure.", "Only some starts reach its moments, and DFT often gives such a metal moments that the real one lacks, so this one's may not be real.", "In its magnetic order, a distortion strains the crystal by up to 0.6% and shifts atoms by up to 0.01 Å, which is averaged out in the structure that is given."]}, "run_times": {"this_property": ["Our DFT code, r²SCAN single point with Bader charges (22 atoms, 80 k-points, spin-polarised): 23 min on 16 vCPUs (AMD EPYC).", "Our DFT code, r²SCAN single point with Bader charges (22 atoms, 80 k-points, spin-polarised): 95 min on 32 vCPUs (AMD EPYC).", "Our DFT code, r²SCAN single point with Bader charges, with its SCF unconverged (22 atoms, 80 k-points, spin-polarised): 31 min on 16 vCPUs (AMD EPYC).", "Together these used 65 vCPU-hours."]}}